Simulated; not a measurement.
{"formula": "Cu12GaGe3", "space_group": "P4/mmm", "property": "Bader charges", "method": {"name": "r²SCAN, with Bader's analysis of the density", "program": "our DFT code", "known_error": "In our tests on over 100 crystals, our DFT code's and VASP's mean charges of an element differed by 0.01 e in the median, and by about 0.3 e at most, in perchlorates, where our DFT code's match a calculation with all the electrons."}, "notes": ["Sites are numbered by element in the order of the structure's list, and are given only where an element's atoms differ by 0.05 e or more.", "A Bader charge is not an oxidation state: in a salt it's usually smaller, and in an alloy it also counts how the atoms share the space.", "Our own script averages the atoms' charges, and gives any maximum of the density on a bond between two like atoms of a non-metal or metalloid to those atoms.", "Electrons between the atoms, as in an electride, count as an atom's unless the density has a maximum there."], "values": {"mean_charges_e": {"Cu": 0.01, "Ga": 0.24, "Ge": -0.11}, "charges_of_unlike_sites_e": {"Cu1": -0.07, "Cu2": 0.04, "Cu3": 0.03, "Cu4": -0.02, "Cu5": 0.04}, "mean_basin_volumes_Å3": {"Cu": 11.6, "Ga": 12.9, "Ge": 14.8}}, "structure": {"cell": {"a": 3.665, "c": 14.671}, "sites": [["Cu", "1a", 0, 0, 0], ["Cu", "1b", 0, 0, 0.5], ["Cu", "2g", 0, 0, 0.2495], ["Cu", "4i", 0, 0.5, 0.1243], ["Cu", "4i", 0, 0.5, 0.3743], ["Ga", "1c", 0.5, 0.5, 0], ["Ge", "1d", 0.5, 0.5, 0.5], ["Ge", "2h", 0.5, 0.5, 0.249]], "relaxed_in": "r²SCAN", "starting_structure": "a calculated one from the Alexandria database"}, "ground_state": {"method": "r²SCAN", "program": "our DFT code", "energy_above_hull_meV_per_atom": 30, "magnetic_order": "none"}, "run_times": {"this_property": ["Our DFT code, r²SCAN single point with Bader charges (16 atoms, 1,014 k-points): 23 s on 16 vCPUs (AMD EPYC)."]}}